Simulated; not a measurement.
{"step": "CHCHCHCHCCH2C* → CHCCHCHCCH2C* + H*", "face": "Ir(100)", "about": "Part of a network of reactions for the thermal atomic layer deposition of Ir on itself. The slab was cut from the crystal at rev-vdW-DF2's lattice (a = 3.859 Å), and is 7.7 Å thick, with its lowest 60% of atoms held. In rev-vdW-DF2 its surface energy is 22% above that of the lowest face that was tried, (111). In rev-vdW-DF2's tests of this slab with Cl, CO and an adatom, a finer k-mesh than the energies' moved an energy of adsorption by up to 0.009 eV (0.5%), a wider cell (where the site was the same) by 0.02 eV (0.9%), and more held layers by 0.06 eV (3.3%), where the percentages are of those energies' mean size. This face is as it was cut. A real clean Ir(100) takes on a denser, nearly hexagonal top layer, which many adsorbates undo, and which wasn't calculated.", "method": "Plane-wave PAW DFT in our DFT code. rev-vdW-DF2 made the structures and vibrations, from starts that learned potentials proposed, and r²SCAN+rVV10, optB88-vdW and RPBE are single points on those structures. optB88-vdW is close kin to rev-vdW-DF2, so their agreement shows little, and RPBE has no dispersion, so it binds large fragments too weakly. A star marks what is adsorbed. Each fragment is alone in its cell on a clean face, where a film that grows is crowded and rough. Energies are electronic, with no zero-point energy unless they say so. The slab is Ir80, with its lowest 48 atoms held, in a cell of 1.19 nm² by 25 Å, with a dipole correction. Its k-mesh is 2×2 shifted for structures and 3×3 shifted for energies, which are extrapolated from a Gaussian smearing of 0.2 eV. Each energy had a search for lower electronic states. rev-vdW-DF2's also tested for a magnet, and the other methods have spin only where it found one. Wavenumbers are with the slab held still, so by the reduced mass the stretch of a bond to one of its atoms is too low, by up to about half where that atom is much the lighter. Reactants and products are each at their lowest found, and apart, from runs that aren't among those timed here. Atoms count as bonded within 1.22 times the sum of their covalent radii plus 0.1 Å, and hollows of different stacking aren't told apart.", "search": "The learned potential PET-MAD began 18 scans and 40 guesses with the bonds half made, and refined the lowest, which it also tried at 24 other places. Another learned potential climbed from 32 copies of the lowest tops. DFT tried 1 of the lowest paths, and a lower one may exist. Moves between sites and conformers are taken to be faster than the step. One calculator jumped between all these structures, which is the likely cause of any warning on its trajectory's energy.", "known_errors": ["Against 15 barriers of small molecules on Ru, Rh, Ir and NiAl, derived from measurements (three are those of functionals that match molecular beams, one of them RPBE), the mean absolute error was 0.41 eV (46% of the mean size) in rev-vdW-DF2, 0.50 (55%) in r²SCAN+rVV10, 0.35 (39%) in optB88-vdW and 0.16 (18%) in RPBE. On average rev-vdW-DF2 put the 7 from the gas 0.56 eV (77%) too low, the 5 splittings on the surface 0.29 eV (31%) too low and the 3 recombinations 0.28 eV (22%) too high. In rev-vdW-DF2, 29 differences between them of over 0.2 eV (0.87 on average) were 58% off, and 86% had the right sign. So rev-vdW-DF2 missed our pass mark (0.2 eV and 25%, with differences under 50% off and 85% right in sign). RPBE met it. Trends between faces are barely tested. No measured case had a halogen, a precursor or a large ligand, or was on Mo or a silicide.", "A random 162 steps were searched again on PET-MAD alone, about three times as hard and from another seed. In rev-vdW-DF2 its top was over 0.1 eV lower (about 14% of a typical barrier) in 24, and that much higher in 11. Only 10 of the lower ones were converged saddles that lead to the products, and those were at most 0.5 eV lower.", "As a test of the program alone, VASP made r²SCAN+rVV10 single points on the same structures for 1099 steps of smaller fragments without spin. Its barriers differed from our DFT code's by a mean 0.004 eV (0.6% of their mean size), and by at most 0.03."], "outcome": "The top is a saddle that was converged on DFT's forces, with a negative curvature along its mode. DFT relaxations from its two sides gave the structures before and after it. Those could stop at 0.05 eV/Å, so either may be a shelf and no true minimum.", "top_above_the_reactants_eV": {"rev-vdW-DF2": 0.13, "r²SCAN+rVV10": 0.17, "optB88-vdW": 0.12, "RPBE": 0.09, "range": "0.08 eV, 63% of their mean size (0.05 eV without RPBE)"}, "reaction_energy_eV": {"rev-vdW-DF2": -0.67, "r²SCAN+rVV10": -0.7, "optB88-vdW": -0.69, "RPBE": -0.7, "range": "0.03 eV, 4% of their mean size (0.03 eV without RPBE)", "signs": "agree"}, "rates": {"about": "By transition-state theory, at kT/h over the highest in free energy of the top and the two sides, with no tunnelling, diffusion or count of equivalent paths. Where two fragments meet, a constant is per site, and is to be multiplied by both coverages. The adsorbate's atoms vibrate harmonically on a rigid slab, with imaginary modes and those under 50 cm⁻¹ raised to that, which understates the entropy of what is loosely bound.", "°C": [200, 300, 400], "forward": {"rev-vdW-DF2_zero_point_change_to_the_top_eV": -0.04, "rev-vdW-DF2_prefactor_over_the_top_at_300_°C_per_s": "5.0e+12", "log10_rate_constant_per_s": {"rev-vdW-DF2": [11.7, 11.9, 12.1], "r²SCAN+rVV10": [11.3, 11.6, 11.8], "optB88-vdW": [11.7, 11.9, 12.1], "RPBE": [12.1, 12.2, 12.3], "range": [0.8, 0.6, 0.5], "range_without_RPBE": [0.4, 0.3, 0.3]}}, "backward": {"rev-vdW-DF2_zero_point_change_to_the_top_eV": 0.0, "rev-vdW-DF2_prefactor_over_the_top_at_300_°C_per_s": "6.4e+12", "log10_rate_constant_per_s": {"rev-vdW-DF2": [4.2, 5.7, 6.8], "r²SCAN+rVV10": [3.5, 5.1, 6.3], "optB88-vdW": [4.1, 5.6, 6.7], "RPBE": [4.3, 5.8, 6.9], "range": [0.8, 0.7, 0.6], "range_without_RPBE": [0.7, 0.6, 0.5]}}}, "in_rev-vdW-DF2": {"apart": {"CHCHCHCHCCH2C*": "C to 2 Ir (×4); C to 1 Ir (×2); H to 1 Ir", "CHCCHCHCCH2C*": "C to 2 Ir (×4); C to 1 Ir (×2)", "H*": "H to 2 Ir"}, "along_the_path": {"before": {"eV_against_the_top_on_the_structures_mesh": 0.0, "parting_C10–H11_Å": 1.25, "bonded": "C to 2 Ir (×4); C to 1 Ir (×2); H to 1 Ir"}, "top": {"eV_against_the_top_on_the_structures_mesh": 0.0, "parting_C10–H11_Å": 1.35, "bonded": "C to 2 Ir (×4); C to 1 Ir (×2); H to 1 Ir"}, "after": {"eV_against_the_top_on_the_structures_mesh": -0.71, "parting_C10–H11_Å": 2.83, "bonded": "C to 2 Ir (×4); C to 1 Ir (×2); H to 2 Ir"}}, "at_the_top": {"bonds_to_the_slab_Å": {"C1–Ir(s)": [1.92, 1.93], "C5–Ir(s)": [2.06, 2.19], "C6–Ir(s)": [2.3], "C8–Ir(s)": [2.14], "C10–Ir(s)": [2.13, 2.17], "H11–Ir(s)": [1.71], "C12–Ir(s)": [2.1, 2.11]}, "own_bonds_Å": {"C1–C2": 1.49, "C2–C5": 1.54, "C5–C6": 1.44, "C6–C8": 1.47, "C8–C10": 1.45, "C10–H11": 1.35, "C10–C12": 1.48}, "bader_charge_e": -0.75, "bader_charges_e": {"C1": -0.3, "C2": 0.06, "C5": -0.22, "C6": -0.07, "C8": -0.07, "C10": -0.21, "C12": -0.23}, "work_function_eV": {"clean": 5.81, "with_it": 4.76}, "d_band_centre_of_the_bonded_atoms_when_clean_eV": -2.02, "largest_move_of_a_slab_atom_Å": 0.16, "wavenumbers_cm-1": "322i 199 226 278 345 364 388 432 450 479 503 525 552 577 647 702 724 761 818 876 895 947 966 1039 1078 1097 1128 1174 1203 1250 1344 1380 1407 1801 2907 2960 2964 3009 3038", "structure_Å": "C1 0.00 0.00 1.38; C2 -0.08 1.00 2.48; H3 0.77 0.93 3.18; H4 -1.03 0.92 3.05; C5 -0.05 2.32 1.69; C6 0.92 3.27 2.16; H7 1.61 2.87 2.91; C8 0.99 4.74 2.10; H9 1.73 5.19 2.77; C10 0.00 5.62 1.51; H11 -1.22 5.08 1.76; C12 0.02 7.10 1.52; H13 0.04 7.63 2.48; Ir(s) -1.37 -0.40 0.10; Ir(s) 1.41 -0.41 0.13; Ir(s) -1.37 2.38 0.10; Ir(s) 1.48 2.36 0.13; Ir(s) 1.50 5.07 0.04; Ir(s) -1.47 5.06 0.08; Ir(s) -1.33 7.77 0.06; Ir(s) 1.38 7.77 0.06"}}, "run_times": ["a search for a fragment's poses with the learned potential PET-MAD (93 atoms): 726 s on 16 vCPUs (Intel Xeon).", "a search for a step's saddles with the learned potential PET-MAD (93 atoms): 923 s on 16 vCPUs (AMD EPYC).", "rev-vdW-DF2 search for a saddle and its ends in our DFT code, with the learned potential PET-MAD choosing the steps (93 atoms): 615 s on 16 vCPUs (AMD EPYC).", "rev-vdW-DF2 relaxation of a slab in our DFT code (80 atoms): 58 s on 16 vCPUs (Intel Xeon).", "rev-vdW-DF2 single point on a slab in our DFT code, with a search for lower electronic states, 3 runs (80 to 93 atoms): 29 to 641 s each on 16 vCPUs (AMD EPYC).", "r²SCAN+rVV10 single point on a slab in our DFT code, with a search for lower electronic states, 2 runs (80 to 93 atoms): 193 to 418 s each on 16 vCPUs (AMD EPYC, Intel Xeon).", "optB88-vdW single point on a slab in our DFT code, with a search for lower electronic states, 2 runs (80 to 93 atoms): 49 to 99 s each on 16 vCPUs (AMD EPYC, Intel Xeon).", "RPBE single point on a slab in our DFT code, with a search for lower electronic states, 2 runs (80 to 93 atoms): 56 to 91 s each on 16 vCPUs (AMD EPYC, Intel Xeon).", "searches for saddles and their ends with a learned potential, and not DFT (93 atoms): 18 s on one shared H100.", "rev-vdW-DF2 force constants of an adsorbate by finite differences in our DFT code, 3 runs (93 atoms): 668 to 1,263 s each on 16 vCPUs (AMD EPYC, Intel Xeon)."]}